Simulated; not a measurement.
{"formula": "Ni2Pt6Al", "space_group": "C2/m", "property": "orbital make-up of the electronic states", "method": {"name": "r²SCAN, with Löwdin's projections of the states", "program": "our DFT code", "known_error": "In our tests on 61 crystals, our DFT code and VASP agreed within 0.05 eV on a centre and 1 point on a share nine times in ten, but another choice of orbitals often changes a share by 10 to 60% of itself, and typically moves a centre by 0.1 eV, or by 0.3 for an early metal's d and 0.7 for a metal's p."}, "notes": ["Our DFT code projects the states on free atoms' orbitals, made orthogonal by Löwdin's method, and our own script averages over energy, so counts and shares are approximate.", "A shell's centre is the mean energy of the middle 80% of its filled states, over all its element's atoms, and its marks are the means around their 10% and 90% points. Its count includes its share of the bonds, so a formally empty shell has one too.", "Energies are from the Fermi level, and states are counted down to −12 eV, or −17 for Al 3p. A shell may have gaps between its marks, so its centre is a mean and needn't be a level. Weight in a distant band can pull a mark far out, and the centre too.", "Densities of states are of both spins, and are converged to about 5%, except beside narrow peaks and in dips. Those at the Fermi level are averaged over about 0.1 eV, so beside a steep edge they take in its tail.", "The rest of the states lies in shells that aren't named, such as most elements' outer s, or in no orbital, as between the atoms. Most metals' empty p shells aren't projected on, so their neighbours' counts and shares take in part of that weight.", "These states are calculated without spin–orbit coupling, which would split Pt 5d.", "The remaining notes are on the crystal's structure and ground state.", "r²SCAN can give a metal moments that are too large, or that the real one lacks, and can choose the wrong order."], "structure": {"cell": {"a": 8.441, "b": 3.891, "c": 8.059, "beta": 105.44}, "sites": [["Ni", "4i", 0.3252, 0, 0.7702], ["Pt", "4i", 0.0052, 0, 0.3158], ["Pt", "4i", 0.3361, 0, 0.4461], ["Pt", "4i", 0.3389, 0, 0.0999], ["Al", "2a", 0, 0, 0]], "relaxed_in": "r²SCAN", "starting_structure": "a calculated one from the Alexandria database"}, "values": {"filled_shells": {"Ni 3d": {"electrons_per_atom": 8.7, "centre_eV": -2.13, "lower_mark_eV": -4.4, "upper_mark_eV": -0.7}, "Pt 5d": {"electrons_per_atom": 9.0, "centre_eV": -3.61, "lower_mark_eV": -6.2, "upper_mark_eV": -1.0}, "Al 3p": {"electrons_per_atom": 2.3, "centre_eV": -4.8, "lower_mark_eV": -7.7, "upper_mark_eV": -1.5}}, "states_at_the_fermi_level_per_eV_per_atom": 0.61, "mean_states_per_eV_per_atom_in_ranges_from_the_fermi_level": {"−1.5 to 0 eV": 1.2, "−0.3 to 0 eV": 0.67, "0 to 0.3 eV": 0.68, "0 to 1.5 eV": 0.51}, "shares_at_the_fermi_level_percent": {"Pt 5d": 55, "Ni 3d": 32, "Al 3p": 2, "the rest": 10}, "states_at_the_fermi_level_per_eV_per_atom_of_its_element": {"Ni 3d": 0.89, "Pt 5d": 0.51, "Al 3p": 0.13}}, "ground_state": {"method": "r²SCAN", "program": "our DFT code", "energy_above_hull_meV_per_atom": 30, "magnetic_order": "ferromagnetic"}, "notes_on_the_results": {"notes": ["Within 1.5 eV of the Fermi level the density of states, per eV and atom and averaged over about 0.1 eV, is highest (1.64) at −1.35 eV. Within 1.5 eV of the Fermi level it is lowest (0.29) at the upper end of that range.", "The remaining notes are on the crystal's structure and ground state.", "Another structure of this formula, one from Alexandria in space group P4_2/mnm, lies 19 meV per atom below the crystal."]}, "run_times": {"this_property": ["Our DFT code, r²SCAN single point with density of states (9 atoms, 500 k-points, 3,249-point k-mesh for the density of states, spin-polarised): 2.3 min on 16 vCPUs (AMD EPYC)."]}}